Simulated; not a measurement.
{"formula": "HfAl2", "space_group": "P6_3/mmc", "property": "the formation energy and the cohesive energy", "method": {"name": "the RPA on formation and cohesion, starting from the crystal as relaxed in r²SCAN", "program": "VASP 6.6.1", "as_run": ["VASP calculated the energy by the RPA, with exact exchange, on r²SCAN's orbitals, for the structure that r²SCAN relaxed, and moved no atom."], "by_quantity": ["formation energy, cohesive energy: RPA"], "in_general": "Exact exchange plus correlation in the random-phase approximation (RPA), on r²SCAN's orbitals, for the relaxed crystal, its elements and most free atoms, without vibrations. It takes metals and magnets. In our tests it missed 41 measured formation enthalpies by 0.05 eV per atom on average, and r²SCAN by 0.07. Twelve light insulators' cohesive energies were 0.1 to 0.4 eV per atom below the measurements in Goldzak et al. (2022). VASP gives the exchange and correlation energies. In a second check, our DFT code repeats them for the crystal and most elements, but no free atom. Our own scripts combine and extrapolate runs with several cutoffs, k-meshes, boxes and frozen cores.", "caveats": ["The error is judged from the changes with the k-mesh and from tests against a second program. The cohesive energy's error also has an allowance for the free atoms, which is largest, and partly a guess, for an open d shell. Both errors leave out the RPA's own error.", "The RPA's orbitals, r²SCAN's and not PBEsol's, were chosen here partly because they matched measured energies and volumes slightly better, in tests that may have included this crystal."]}, "notes": ["VASP calculated the energy by the RPA, with exact exchange, on r²SCAN's orbitals, for the structure that r²SCAN relaxed, and moved no atom.", "The exact exchange has a correction for the frozen outer core of Al, from separate runs with and without those shells in the valence.", "The error is judged from the changes with the k-mesh and from tests against a second program. The cohesive energy's error also has an allowance for the free atoms, which is largest, and partly a guess, for an open d shell. Both errors leave out the RPA's own error. The calculations went as far as 32 k-points for HfAl₂, with reduced cutoffs on the finest mesh."], "values": {"formation_energy_by_the_RPA_in_eV_per_atom": -0.44, "cohesive_energy_by_the_RPA_in_eV_per_atom": 4.7}, "structure": {"cell": {"a": 5.232, "c": 8.645}, "sites": [["Hf", "4f", "1/3", "2/3", 0.0643], ["Al", "2a", 0, 0, 0], ["Al", "6h", 0.8292, 0.6584, 0.25]], "relaxed_in": "r²SCAN", "starting_structure": "a calculated one from the Materials Project"}, "notes_on_the_results": {"notes": ["Formation energy by the RPA: −0.44 ± 0.03 eV per atom, from hcp Hf (space group P6_3/mmc) and fcc Al (space group Fm-3m), whose energies were found beforehand. Solid Hf and Al are as r²SCAN+rVV10 relaxed them.", "r²SCAN itself gives a formation energy of −0.512 eV per atom.", "Cohesive energy by the RPA: 4.70 ± 0.10 eV per atom, from free atoms, without zero-point motion. For comparison, it gives 6.3 ± 0.3 for hcp Hf and 3.22 for fcc Al, in eV per atom.", "r²SCAN itself gives a cohesive energy of 5.03 eV per atom. All of these leave out spin–orbit coupling, which lowers a free atom of Hf, whose shell is open. That alone would make a measured cohesive energy lower."], "on_the_method": {"uncertainty_of_the_calculation": {"formation energy": "0.03 eV per atom", "cohesive energy": "0.1 eV per atom"}}}, "run_times": {"this_calculation": ["Choice of k-meshes: 1 s on 4 vCPUs (Intel Xeon).", "VASP, r²SCAN ground state (12 atoms, 12×12×12 k-mesh): 6.9 min on 16 vCPUs (AMD EPYC).", "VASP, RPA@r²SCAN total energy with its ground state (12 atoms, 2×2×2 k-mesh, 400 eV cutoff, all bands, 267 eV response cutoff): 37 min on 32 vCPUs (AMD EPYC).", "VASP, EXX@r²SCAN energy with its ground state, 2 runs (12 atoms, 18 k-points): 2.4 to 18 min each on 16 vCPUs.", "VASP, RPA@r²SCAN total energy at reduced cutoffs with its ground state (12 atoms, 2×2×2 k-mesh, 320 eV cutoff, bands to 211 eV, 144 eV response cutoff): 6.3 min on 16 vCPUs (AMD EPYC).", "VASP, RPA@r²SCAN total energy at reduced cutoffs with its ground state, 2 runs (12 atoms, 320 eV cutoff, bands to 211 eV, 144 eV response cutoff): 12 min (18 k-points) and 18 min (32 k-points) on 32 vCPUs.", "Together these used 44 vCPU-hours."]}}